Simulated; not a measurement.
{"formula": "ZrBr2Cl2", "space_group": "P2/c", "property": "relaxed structure and formation energy", "method": {"name": "r²SCAN+rVV10", "program": "dft", "known_error": "On crystals of molecules or chains in our tests, it missed measured formation enthalpies by 0.07 eV per atom and volumes by 3% on average. Its competing phases and elements may have used any of our builds. Put on one zero, their energies agreed within 0.13 meV per atom in nine of ten, but about one magnetic run in fifty ended in another state."}, "notes": ["A learned potential took the relaxation's first steps, and DFT finished it. No distortion of lower symmetry was looked for, except any that an order of spins or orbitals brings, so the crystal may be unstable against one.", "The hull is built from a list of measured and predicted phases of these elements, in the same method. Most of those were relaxed by a learned potential and then loosely by DFT, which in a few left the potential's cell as it was.", "In our tests the cohesive energies of 22 transition metals missed by 0.4 eV per atom on average, and a compound carries its elements' errors in proportion.", "The formation energy is relative to ω-Zr (lower in r²SCAN+rVV10 than its usual form), solid Br₂ and Cl₂ molecules.", "The gap of a halide in r²SCAN+rVV10 is typically 25 to 35% too narrow, by our tests."], "structure": {"cell": {"a": 6.574, "b": 7.399, "c": 6.5, "beta": 109.8}, "sites": [["Zr", "2e", 0, 0.1723, 0.25], ["Br", "4g", 0.2384, 0.1186, 0.9983], ["Cl", "4g", 0.2497, 0.3712, 0.4796]], "relaxed_in": "r²SCAN+rVV10", "before_relaxation": {"source": "a calculated one from the Open Quantum Materials Database", "space_group": "P2/c", "cell": {"a": 6.763, "b": 7.709, "c": 6.615, "beta": 109.72}, "sites": [["Zr", "2e", 0, 0.169, 0.25], ["Br", "4g", 0.2317, 0.1134, 0.9997], ["Cl", "4g", 0.2461, 0.3619, 0.4726]]}}, "values": {"formation_energy_eV_per_atom": -1.865, "energy_above_hull_meV_per_atom": 8, "cohesive_energy_eV_per_atom": 4.18, "band_gap_eV": 3.31, "gap_is_direct": false, "least_direct_gap_eV": 3.44, "density_g_per_cm3": 3.59, "volume_Å3_per_atom": 29.75, "magnetic_order": "none", "dimensions_of_bonding": 1, "is_polar": false, "nearest_neighbours_Å": {"Zr–Cl": 2.33, "Zr–Br": 2.65}, "neighbours": {"Zr": "2 Cl at 2.33 Å (102° apart) and 4 Br (2 at 2.65 and 2 at 2.82 Å) [ZrCl₂Br₄ octahedron, angles 81 to 102°]", "Br": "2 Zr at 2.65 and 2.82 Å (98° apart)", "Cl": "1 Zr at 2.33 Å"}, "lowest_mixture_of_other_formulas": [{"formula": "ZrBr4", "space_group": "P2/c", "share_of_atoms": 0.5, "formation_energy_eV_per_atom": -1.582, "structure_is_by_analogy": true}, {"formula": "ZrCl4", "space_group": "P2/c", "share_of_atoms": 0.5, "formation_energy_eV_per_atom": -2.161, "structure_is_from": "the Materials Project"}], "energy_above_that_mixture_meV_per_atom": 7}, "notes_on_the_results": {"notes": ["Through its 4 Br and 2 Cl, Zr shares edges with 2 Zr.", "The strongest bonds, judged by their lengths, form chains, and the shortest contact between those is Cl–Cl at 3.73 Å.", "The crystal lies 8 meV per atom above another structure of this formula, one from OQMD in space group P2/c too but with its atoms arranged differently. That structure has a formation energy of −1.873 eV per atom and 30.1 Å³ per atom, and is listed with 10 atoms in its primitive cell. On its own mesh of k-points, that structure's gap is 3.3 eV in r²SCAN+rVV10.", "No moments survive from a start with parallel spins.", "The band gap is indirect, from Γ to a point near k = (0.36, 0.04, −0.48). The least direct gap lies at the zone-boundary point k = (0, 0.5, 0). Here k is in the reciprocal axes of the conventional cell."]}, "run_times": {"relaxation_and_ground_state": ["The learned potential PET-MAD, first guess at the structure, which DFT may not use (10 atoms): 14 s on 4 vCPUs (AMD EPYC).", "r²SCAN+rVV10 single point (10 atoms, 36 k-points, spin-polarised): 16 s on 4 vCPUs (Intel Xeon).", "r²SCAN+rVV10 relaxation, 2 runs (10 atoms): 6 s (128 k-points, 2 steps) and 8 s (36 k-points, 7 steps) on 16 vCPUs (Intel Xeon).", "r²SCAN+rVV10 single point with band energies (10 atoms, 36 k-points, bands at 86 k-points): 7 s on 16 vCPUs (Intel Xeon).", "r²SCAN+rVV10 single point with band energies, 2 runs (10 atoms, 36 k-points): 8 s (bands at 15 k-points) and 10 s (bands at 25 k-points) on 4 vCPUs (Intel Xeon).", "Together these used 8.8 vCPU-minutes."]}}